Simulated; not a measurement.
{"formula": "C13H13ClN2O", "space_group": "P-1", "property": "band gap", "method": {"name": "HSE06, without phonons or spin–orbit coupling, but for the values that name the coupling", "program": "dft", "known_error": ""}, "notes": ["Coordinates of k are in the reciprocal axes of the conventional cell."], "structure": {"cell": {"a": 7.29, "b": 9.248, "c": 9.479, "alpha": 112.89, "beta": 106.2, "gamma": 97.26}, "sites": [["C", "2i", 0.0114, 0.0183, 0.2182], ["C", "2i", 0.0309, 0.8407, 0.7798], ["C", "2i", 0.0416, 0.3047, 0.3678], ["C", "2i", 0.129, 0.0173, 0.3644], ["C", "2i", 0.1562, 0.3077, 0.5112], ["C", "2i", 0.1778, 0.873, 0.3642], ["C", "2i", 0.204, 0.1644, 0.513], ["C", "2i", 0.326, 0.1645, 0.6564], ["C", "2i", 0.3443, 0.7376, 0.5112], ["C", "2i", 0.3738, 0.0251, 0.6557], ["C", "2i", 0.46, 0.738, 0.6501], ["C", "2i", 0.4607, 0.1166, 0.201], ["C", "2i", 0.4966, 0.0223, 0.7997], ["H", "2i", 0.0044, 0.4135, 0.3646], ["H", "2i", 0.0044, 0.7208, 0.1256], ["H", "2i", 0.0469, 0.0921, 0.8967], ["H", "2i", 0.1205, 0.8386, 0.891], ["H", "2i", 0.1636, 0.6334, 0.2129], ["H", "2i", 0.2114, 0.4181, 0.6264], ["H", "2i", 0.2829, 0.5474, 0.9558], ["H", "2i", 0.2856, 0.6278, 0.397], ["H", "2i", 0.386, 0.275, 0.7709], ["H", "2i", 0.3671, 0.1187, 0.0912], ["H", "2i", 0.4432, 0.5996, 0.8963], ["H", "2i", 0.4442, 0.8619, 0.0907], ["H", "2i", 0.4926, 0.6258, 0.6461], ["O", "2i", 0.3112, 0.6078, 0.8967], ["N", "2i", 0.1101, 0.733, 0.2289], ["N", "2i", 0.2983, 0.8785, 0.5087], ["Cl", "2i", 0.2577, 0.4134, 0.1066]], "relaxed_in": "r²SCAN+rVV10", "starting_structure": "a measured one from the Crystallography Open Database"}, "values": {"band_gap_eV": 2.45, "gap_type": "indirect", "valence_top_at": "zone-boundary point k = (0, 0.5, −0.5)", "conduction_bottom_at": "Γ", "least_direct_gap_eV": 2.54, "least_direct_gap_at": "zone-boundary point k = (0, 0.5, −0.5)", "band_gap_with_spin_orbit_eV": 2.45}, "ground_state": {"method": "r²SCAN+rVV10", "program": "dft", "energy_above_hull_meV_per_atom": 169, "band_gap_eV": 1.88, "magnetic_order": "none"}, "notes_on_the_results": {"notes": ["Spin–orbit coupling doesn't change the gap in r²SCAN on this structure, and so is taken not to change HSE06's."]}, "run_times": {"this_property": ["HSE06 single point with band energies (60 atoms, 24 k-points, bands at 4 k-points): 80 s on 32 vCPUs (Intel Xeon).", "r²SCAN single point, 2 runs (60 atoms): 13 s (24 k-points) and 35 s (80 k-points) on 16 vCPUs (Intel Xeon).", "r²SCAN single point with band energies, 3 runs (60 atoms, 24 k-points): from 19 s (bands at 30 k-points) to 69 s (bands at 106 k-points) on 16 vCPUs (Intel Xeon), summing to 2.0 min.", "r²SCAN+SOC single point with band energies (60 atoms, 24 k-points, with a search for the band edges over many further k-points): 28 s on 16 vCPUs (AMD EPYC).", "Together these used 95 vCPU-minutes.", "Of these, the runs added for a study of the band edges with spin–orbit coupling (methods run: r²SCAN, r²SCAN+SOC) used 52 vCPU-minutes.", "A calculation may also rest on runs that weren't added for it."]}}